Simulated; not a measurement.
{"formula": "CaZn3", "space_group": "Pnma", "property": "electric field gradients and quadrupole couplings", "method": {"name": "r²SCAN", "program": "dft", "known_error": "In our tests on 74 crystals, 83 quadrupole couplings of various elements lay typically 10% from the measured ones, and within 25% four times in five, though small ones can be far off."}, "notes": ["The gradients are for atoms at rest. Vzz is the tensor's principal value of largest size. A coupling is the size of eQVzz/h, for the isotope's tabulated quadrupole moment Q (Stone, IAEA, INDC(NDS)-0833, 2021). A site's number counts its element's sites in the structure's order."], "caution": "Some of these results are doubtful; see the notes after them.", "values": {"sites": {"Ca": {"Vzz_1e21_V_per_m2": 1.01, "asymmetry": 0.38, "isotope": "43Ca", "quadrupole_coupling_size_MHz": 0.993, "highest_NQR_line_MHz": 0.21}, "Zn1": {"Vzz_1e21_V_per_m2": 3.68, "asymmetry": 0.05, "Vzz_axis": "at 63° to its shortest bond (to Zn)", "isotope": "67Zn", "quadrupole_coupling_size_MHz": 10.8, "highest_NQR_line_MHz": 3.25}, "Zn2": {"Vzz_1e21_V_per_m2": 4.33, "asymmetry": 0.08, "Vzz_axis": "at 88° to its shortest bond (to Zn)", "isotope": "67Zn", "quadrupole_coupling_size_MHz": 12.8, "highest_NQR_line_MHz": 3.83}, "Zn3": {"Vzz_1e21_V_per_m2": -3.1, "asymmetry": 0.37, "Vzz_axis": "towards a neighbouring Zn", "isotope": "67Zn", "quadrupole_coupling_size_MHz": 9.15, "highest_NQR_line_MHz": 2.68}}}, "structure": {"cell": {"a": 6.822, "b": 4.409, "c": 9.998}, "sites": [["Ca", "4c", 0.2167, 0.25, 0.1671], ["Zn", "4c", 0.0922, 0.25, 0.857], ["Zn", "4c", 0.2754, 0.25, 0.4597], ["Zn", "4c", 0.4631, 0.25, 0.8998]], "relaxed_in": "r²SCAN", "starting_structure": "a calculated one from the Alexandria database"}, "ground_state": {"method": "r²SCAN", "program": "dft", "energy_above_hull_meV_per_atom": 25, "magnetic_order": "none"}, "notes_on_the_results": {"notes": ["At Zn1, a coarser mesh of k-points changes the gradient by 9%.", "At Zn2, a coarser mesh of k-points changes the gradient by 6%.", "At Zn3, a coarser mesh of k-points changes the gradient by 6%.", "At Ca, a coarser mesh of k-points may change the gradient by up to a quarter, or by 0.04 × 10²¹ V/m² where it is small.", "The remaining notes are on the crystal's structure and ground state.", "Learned potentials relaxed some other structures of this formula and put them higher, and DFT didn't calculate them, so one may still be lower."]}, "run_times": {"this_property": ["r²SCAN single point with electric field gradients, 2 runs (16 atoms): 14 s (288 k-points) and 26 s (616 k-points) on 16 vCPUs (AMD EPYC)."]}}